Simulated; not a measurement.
{"formula": "Fe2Ni2Ir", "space_group": "C2/m", "property": "magnetic ground state among collinear orders", "method": {"name": "r²SCAN", "program": "dft", "known_error": "On metals of V to Ni other than oxides and halides in our tests, it told rightly whether a magnet has a net moment or is an antiferromagnet in 82 of 96, made strong magnets' net moments 14% too large on average, and gave moments to 13 of 22 that have no magnetic order. Its competing phases and elements may have used any of our builds. Put on one zero, their energies agreed within 0.13 meV per atom in nine of ten, but about one magnetic run in fifty ended in another state."}, "notes": ["The moments are spins alone, and a site's is that within a sphere whose radius is about 0.4 of its atom's shortest bond.", "The values with spin–orbit coupling rest on a further run, with no atom moved and the spins started along c. All the others leave it out.", "Moments that are too large can reverse the polarisation's sign, as they do in iron.", "r²SCAN puts the magnetic metals Cr, Fe and Co too low in energy beside many of their compounds, so one that has been made can seem unstable, most of all where that element is among its competing phases.", "In our tests r²SCAN made most magnetic metals' net moments too large, a few by over half. A weak moment can be several times too large, and even a large one may not be real.", "The magnetic orders were compared without spin–orbit coupling, which is strong on Ir, and can change which is lowest."], "caution": "Some of these results are doubtful; see the notes after them.", "structure": {"cell": {"a": 7.979, "b": 3.642, "c": 5.697, "beta": 133.29}, "sites": [["Fe", "4i", 0.4096, 0, 0.2119], ["Ni", "4i", 0.197, 0, 0.5945], ["Ir", "2a", 0, 0, 0]], "relaxed_in": "r²SCAN", "starting_structure": "a calculated one from the Alexandria database"}, "values": {"magnetic_order": "ferromagnetic", "kind_of_order_is_decided_in_this_method": true, "net_moment_μB_per_formula_unit": 8.24, "magnetisation_T": 1.59, "site_moments_μB": {"Fe": 3.12, "Ni": 0.8, "Ir": 0.74}, "spin_polarisation_at_fermi_level_percent": -40, "with_spin_orbit": {"sizes_of_spin_moments_μB": {"Fe": 3.12, "Ni": 0.79, "Ir": 0.71}, "net_spin_moment_μB_per_formula_unit": 8.19}, "without_it_on_the_same_k_points": {"sizes_of_spin_moments_μB": {"Fe": 3.13, "Ni": 0.8, "Ir": 0.75}, "net_spin_moment_μB_per_formula_unit": 8.28}, "list_of_orders": [{"order": "parallel spins", "energy_meV_per_magnetic_atom": 0}, {"order": "spins opposed in none of the Fe–Fe pairs at 2.52 Å, all at 2.68 Å and all at 3.57 Å", "energy_meV_per_magnetic_atom": 39}, {"order": "spins opposed in none of the Fe–Fe pairs at 2.52 Å, none at 2.68 Å and all at 3.57 Å", "energy_meV_per_magnetic_atom": 47}, {"order": "spins opposed in none of the Fe–Fe pairs at 2.52 Å, half at 2.68 Å and none at 3.57 Å", "energy_meV_per_magnetic_atom": 68}, {"order": "spins opposed in all of the Fe–Fe pairs at 2.52 Å, half at 2.68 Å and none at 3.57 Å", "energy_meV_per_magnetic_atom": 72}]}, "ground_state": {"method": "r²SCAN", "program": "dft", "energy_above_hull_meV_per_atom": 76}, "notes_on_the_results": {"notes": ["By their coarse meshes of k-points, the list's energies can be several meV off.", "The polarisation is averaged over about 0.1 eV, and is negative since it favours the minority spin.", "This is the lowest state found from 15 collinear starts. The list's distances and energies, per Fe or Ni atom, are from rougher runs with fewer k-points, on the structure relaxed from parallel spins. With the two compared states relaxed and with the full k-points, the best other state lies 33 meV per Fe or Ni atom higher. The list leaves out further states, from +78 up."]}}